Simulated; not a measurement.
{"formula": "C8H20NiO4P2S4", "space_group": "P2_1/c", "property": "Bader charges", "method": {"name": "r²SCAN+rVV10, with Bader's analysis of the density", "program": "our DFT code", "known_error": "In our tests on over 100 crystals, our DFT code's and VASP's mean charges of an element differed by 0.01 e in the median, and by about 0.3 e at most, in perchlorates, where our DFT code's match a calculation with all the electrons."}, "notes": ["Sites are numbered by element in the order of the structure's list, and are given only where an element's atoms differ by 0.05 e or more.", "A Bader charge is not an oxidation state: in a salt it's usually smaller, and in an alloy it also counts how the atoms share the space.", "Our own script averages the atoms' charges, and gives any maximum of the density on a bond between two like atoms of a non-metal or metalloid to those atoms."], "caution": "The crystal's structure or ground state is in some doubt; see the notes after the results.", "structure": {"cell": {"a": 10.094, "b": 9.81, "c": 8.712, "beta": 104.54}, "sites": [["Ni", "2a", 0, 0, 0], ["H", "4e", 0.0948, 0.0638, 0.569], ["H", "4e", 0.1455, 0.608, 0.12], ["H", "4e", 0.178, 0.5468, 0.8514], ["H", "4e", 0.2855, 0.0899, 0.4379], ["H", "4e", 0.3369, 0.5817, 0.9868], ["H", "4e", 0.3093, 0.1856, 0.1844], ["H", "4e", 0.3875, 0.7066, 0.3172], ["H", "4e", 0.4282, 0.0477, 0.2208], ["H", "4e", 0.461, 0.7321, 0.6659], ["H", "4e", 0.4916, 0.1579, 0.6443], ["C", "4e", 0.1806, 0.5074, 0.0932], ["C", "4e", 0.2502, 0.5117, 0.9597], ["C", "4e", 0.4036, 0.1458, 0.1612], ["C", "4e", 0.481, 0.7462, 0.2924], ["P", "4e", 0.2393, 0.0575, 0.8957], ["O", "4e", 0.2807, 0.0414, 0.7335], ["O", "4e", 0.3794, 0.1211, 0.9913], ["S", "4e", 0.0753, 0.1751, 0.8844], ["S", "4e", 0.185, 0.6152, 0.4849]], "relaxed_in": "r²SCAN+rVV10", "starting_structure": "a measured one from the Crystallography Open Database"}, "values": {"mean_charges_e": {"Ni": 0.6, "H": 0.04, "C": 0.21, "P": 2.83, "O": -1.36, "S": -0.81}, "charges_of_unlike_sites_e": {"C1": 0.42, "C2": -0.01, "C3": 0.42, "C4": 0.0}, "mean_basin_volumes_Å3": {"Ni": 15.7, "H": 6.7, "C": 9.0, "P": 6.0, "O": 14.2, "S": 31.4}}, "ground_state": {"method": "r²SCAN+rVV10", "program": "our DFT code", "energy_above_hull_meV_per_atom": 96, "magnetic_order": "none"}, "notes_on_the_results": {"notes": ["The remaining notes are on the crystal's structure and ground state.", "Its volume ends 9% smaller than in the measured structure from which it began. The calculation leaves out thermal and zero-point expansion.", "In our tests on crystals of molecules, so narrow a gap in r²SCAN+rVV10 was typically 40 to 50% narrower than HSE06's."]}, "run_times": {"this_property": ["Our DFT code, r²SCAN+rVV10 single point with Bader charges (78 atoms, 48 k-points): 89 s on 16 vCPUs (Intel Xeon)."]}}